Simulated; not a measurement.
{"material": "amorphous Si₇₈B₂₂ oxynitride with 70% N", "nominal_atomic_percent": {"B": 9.17, "N": 40.83, "O": 17.5, "Si": 32.5}, "how_its_cells_were_made": "The learned potential PET-MAD-S 1.6 cooled 6 melts of about 101 atoms (starting temperature 3900 to 4300 K) at 110 to 120 K/ps, with its pressure corrected to DFT's, to 45% of their starting temperature, and then to 300 K in a few ps. VASP, in r²SCAN+rVV10 without spin, then relaxed each glass's atoms and volume at 0 K. Springs kept the hot anions from pairing. So fast a quench leaves more disorder than a real glass has, and the composition may really crystallise or unmix.", "cell": "Number 1 of 6. One cell's values scatter about the glass's.", "atoms_in_the_cell": {"B": 9, "N": 41, "O": 18, "Si": 33}, "structure": {"method": "A learned potential's quench, last relaxed in r²SCAN+rVV10 by our DFT code.", "cubic_cell_side_angstrom": 10.434, "positions_angstrom": {"B": [[4.77, 6.0, 4.94], [0.63, 5.49, 5.17], [2.72, 8.46, 2.92], [8.43, 2.47, 5.18], [5.63, 2.16, 1.7], [9.11, 7.62, 1.13], [9.88, 10.09, 1.74], [10.22, 4.65, 8.54], [10.05, 1.2, 3.83]], "N": [[1.16, 4.83, 8.16], [9.13, 4.85, 7.63], [5.14, 3.43, 2.08], [2.38, 8.02, 6.96], [1.77, 2.7, 6.63], [2.61, 0.2, 5.49], [3.77, 4.23, 7.79], [2.98, 1.68, 8.91], [6.73, 3.35, 8.1], [0.02, 7.79, 8.29], [5.18, 0.94, 2.29], [6.03, 6.07, 5.63], [9.32, 7.63, 4.07], [9.38, 9.62, 6.2], [6.42, 1.83, 0.53], [7.27, 4.48, 0.4], [10.2, 10.35, 3.15], [1.19, 0.03, 7.54], [1.67, 7.98, 3.91], [1.99, 9.32, 9.75], [8.19, 7.21, 6.71], [4.85, 4.72, 4.25], [2.38, 3.84, 2.75], [9.11, 0.07, 8.52], [5.78, 8.41, 7.15], [7.55, 3.62, 5.39], [9.97, 8.63, 1.61], [2.38, 6.66, 9.84], [2.36, 3.9, 10.42], [2.36, 1.33, 1.1], [5.06, 3.83, 9.84], [0.72, 2.1, 4.17], [10.15, 4.98, 9.97], [2.05, 5.34, 5.52], [10.36, 4.96, 4.04], [8.92, 2.13, 6.54], [9.24, 6.26, 1.71], [5.0, 7.85, 9.92], [6.38, 9.87, 9.52], [3.25, 9.79, 3.02], [3.6, 2.08, 4.28]], "O": [[8.54, 2.47, 9.64], [6.11, 5.95, 8.22], [8.06, 7.65, 0.15], [4.17, 10.36, 0.32], [0.11, 6.48, 5.97], [6.92, 0.39, 6.69], [4.69, 5.93, 1.14], [9.62, 0.58, 0.77], [3.07, 7.72, 1.82], [0.25, 3.24, 1.77], [5.11, 10.18, 5.02], [3.91, 7.04, 4.88], [7.59, 5.44, 3.51], [7.15, 8.86, 4.89], [6.5, 9.27, 1.48], [0.44, 1.98, 9.19], [3.96, 9.95, 7.91], [8.77, 1.75, 4.06]], "Si": [[9.6, 6.54, 7.3], [8.08, 3.56, 7.07], [8.51, 0.52, 6.97], [1.5, 1.64, 7.98], [5.93, 0.19, 0.67], [8.57, 8.33, 5.43], [6.61, 8.44, 0.07], [2.26, 4.34, 6.92], [10.23, 9.46, 7.73], [1.49, 5.21, 9.81], [3.5, 3.27, 9.29], [3.85, 0.36, 4.33], [9.1, 6.06, 3.4], [9.52, 1.2, 9.71], [2.36, 7.16, 5.42], [5.16, 9.07, 8.61], [6.54, 6.92, 6.97], [8.81, 5.14, 0.54], [1.86, 2.97, 1.31], [3.96, 3.55, 3.39], [2.63, 9.73, 6.92], [0.76, 3.62, 3.32], [3.75, 7.13, 0.45], [5.53, 4.59, 0.89], [6.99, 2.98, 9.81], [2.69, 0.36, 10.02], [6.59, 4.8, 4.64], [2.09, 1.81, 5.19], [1.72, 7.95, 8.82], [0.1, 8.61, 3.34], [3.63, 0.47, 1.84], [6.19, 9.57, 5.97], [5.43, 4.48, 8.25]]}}, "density": {"method": "The volume that VASP's r²SCAN+rVV10 gave after the learned potential's quench.", "known_error": "It was 4% from the measured density (root mean square) in 45 oxide glasses and dense films.", "g_per_cm3": 2.76}, "thermal_conductivity": {"method": "Calculated by the harmonic theory of Allen and Feldman, in r²SCAN+rVV10 without spin, by our plane-wave PAW DFT code. That relaxed the cell's atoms again at its volume, to 0.003 eV/Å, and found its force constants by perturbation theory, at 500 eV and Γ. They were interpolated to 4×4×4 wavevectors, with the long-ranged forces of the Born charges. A mode's diffusivity sums its couplings to the others by the heat flux, and we gave that sum's delta function a Gaussian's standard deviation of 1.9 meV, which is four spacings of the lower half of the modes. The modes have Bose–Einstein statistics, and the structure is frozen at every temperature. Anharmonicity, the long free paths of sound waves, any electrons' heat and a film's interfaces are left out.", "known_error": "It usually reads low, and it failed its check on films. For about 55 bulk oxide glasses at room temperature, it gave a median 0.8 of the measured value, and 0.65 to 1.1 for eight in ten. About a quarter of those were measured as diffusivities, which we multiplied by our own heat capacities. For 19 oxide and nitride films the median was 0.8 too, but that range was 0.5 to 1.6, and it predicted the changes between one laboratory's films no better than assuming none. In–Zn and In–Ga–Zn oxides read 0.45 to 0.75, and no oxide of Hf or Zr could be checked. Other temperatures are nearly unchecked, and the cold values can be much lower still, as Si₃N₄'s was at 100 K.", "at_300_k_w_per_m_k": 1.18, "along_x_y_and_z_at_300_k_w_per_m_k": [1.18, 1.23, 1.12], "by_temperature_w_per_m_k": {"100 K": 0.44, "150 K": 0.7, "200 K": 0.903, "250 K": 1.06, "300 K": 1.18, "400 K": 1.34, "500 K": 1.44, "600 K": 1.51}}, "dielectric_response": {"method": "Perturbation theory in r²SCAN+rVV10 by our DFT code, on a shifted 2×2×2 mesh, with the ions' part from the harmonic modes at Γ. One soft mode can dominate that part in a cell.", "known_error": "These weren't themselves checked against measurements. In 356 oxide cells both constants were a median 2% above those of a method in VASP, whose static constant erred by about 25% against measured oxides. That one was 1.6 to 1.8 times too high for five of nine films with much La or Zr, and only 0.4 to 0.6 of the four highest measured constants, those of Nb₂O₅, SrTa₂O₆, LaLuO₃ and a bismuth borate.", "electronic_dielectric_constant": 3.49, "static_dielectric_constant": 7.07, "mean_born_charges_e": {"B": 2.13, "N": -2.26, "O": -1.94, "Si": 3.29}}, "run_times": ["r²SCAN+rVV10 relaxation, perturbation theory with a field and Allen–Feldman sums in our DFT code (101 atoms): 359 s on 16 vCPUs (AMD EPYC)."]}